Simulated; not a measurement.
{"series": "infrared bands: on α-cristobalite SiO₂(101) with 4.9 single silanols per nm²: first HfCl₄ binds at O–H and loses Cl as HCl; and in this step HY replaces the grafted group's Cl with Y, releasing HCl", "what_changes": "the molecule HY", "about": "These values are gathered from the members' own records, and the series may have further members that aren't given here. A pair of members is compared in the methods that have both. The methods disagree on it if two put it in opposite orders, each by more than any stated margin, and it's otherwise too close to tell if one is within that margin. Signs are counted likewise. A percentage is null where the mean size is within the margin. Agreement between methods doesn't show that they're right.", "quantities": [{"quantity": "the harmonic wavenumber of the mean O–H stretch of OH on A, after the step, in cm⁻¹", "methods_and_checks": ["Plane-wave PAW DFT on slabs in VASP 6.6.1, with each method's force constants at its own minimum, for the atoms around the named group alone. In the quantity's name, M stands for an added group's central atom, A for one of the face's own atoms other than C, N, O or a chalcogen, and Hal for a halogen. A mean is over r²SCAN+rVV10's modes of that motion, by our code's assignment, whatever their phase or intensity, so neither it nor a highest mode need be where a member's band peaks. The other methods' modes are matched to those. Anharmonicity, which these values lack, lowers a stretch of H by about 4%, or more if it's hydrogen-bonded. Against 27 measured bands of groups on oxides and nitrides, mostly as powders or films, r²SCAN+rVV10's wavenumbers (with anharmonicity for stretches of H, and otherwise harmonic) are a median 1.5% off, or 27 cm⁻¹, with 11 too high. 25 are within 6%, and the worst is 9% off. Of 24 differences of 20 cm⁻¹ or more between like bands, 19 have the right sign, and their median error is 60%. 2 more measured bands couldn't be matched with a calculated one. 1 hadn't finished, and couldn't turn the verdict. That missed our marks, which were a median of 2.5%, nine in ten within 6%, four signs in five, and differences to 50%."], "members": [{"member": "HCOOH", "note": "Here it's the mean O–H stretch of OH on Si.", "r²SCAN+rVV10": 3822.0, "rev-vdW-DF2": 3682.0, "PBEsol": 3633.0}, {"member": "H₂", "note": "Here it's the mean O–H stretch of OH on Si.", "r²SCAN+rVV10": 3793.0, "rev-vdW-DF2": 3666.0, "HSE06-D3(BJ)": 3862.0}, {"member": "H₂O", "note": "Here it's the mean O–H stretch of OH on Si.", "r²SCAN+rVV10": 3799.0, "rev-vdW-DF2": 3657.0, "PBEsol": 3670.0}, {"member": "H₂O₂", "note": "Here it's the mean O–H stretch of OH on Si.", "r²SCAN+rVV10": 3804.0, "rev-vdW-DF2": 3658.0, "PBEsol": 3621.0, "HSE06-D3(BJ)": 3866.0}, {"member": "MeNH₂", "note": "Here it's the mean O–H stretch of OH on Si.", "r²SCAN+rVV10": 3828.0, "rev-vdW-DF2": 3696.0, "PBEsol": 3633.0}, {"member": "Me₂NNH₂", "note": "Here it's the mean O–H stretch of OH on Si.", "r²SCAN+rVV10": 3820.0, "rev-vdW-DF2": 3686.0, "PBEsol": 3688.0}, {"member": "NH₃", "note": "Here it's the mean O–H stretch of OH on Si.", "r²SCAN+rVV10": 3823.0, "rev-vdW-DF2": 3680.0, "PBEsol": 3636.0}, {"member": "N₂H₄", "note": "Here it's the mean O–H stretch of OH on Si.", "r²SCAN+rVV10": 3826.0, "rev-vdW-DF2": 3698.0, "PBEsol": 3636.0}, {"member": "glycol", "note": "Here it's the mean O–H stretch of OH on Si.", "r²SCAN+rVV10": 3809.0, "rev-vdW-DF2": 3671.0, "PBEsol": 3627.0}, {"member": "iPrOH", "note": "Here it's the mean O–H stretch of OH on Si.", "r²SCAN+rVV10": 3801.0, "rev-vdW-DF2": 3652.0, "PBEsol": 3621.0}, {"member": "tBuOH", "note": "Here it's the mean O–H stretch of OH on Si.", "r²SCAN+rVV10": 3814.0, "rev-vdW-DF2": 3659.0, "PBEsol": 3625.0}], "agreement": {"margin": 10.0, "all methods": {"on_each_member's_sign": {"agree": 11, "disagree": 0}, "on_each_pair's_order": {"agree": 18, "disagree": 7, "too_close_to_tell": 30}}, "rev-vdW-DF2 against r²SCAN+rVV10": {"on_each_member's_sign": {"agree": 11, "disagree": 0}, "on_each_pair's_order": {"agree": 26, "disagree": 0, "too_close_to_tell": 29}, "mean_difference": -139.0, "mean_absolute_difference_as_percent_of_the_mean_size": 3.7, "mean_absolute_difference_in_changes_between_members_as_percent_of_their_mean_size": 72.7}, "PBEsol against r²SCAN+rVV10": {"on_each_member's_sign": {"agree": 10, "disagree": 0}, "on_each_pair's_order": {"agree": 13, "disagree": 5, "too_close_to_tell": 27}, "mean_difference": -176.0, "mean_absolute_difference_as_percent_of_the_mean_size": 4.6, "mean_absolute_difference_in_changes_between_members_as_percent_of_their_mean_size": 185.8}, "HSE06-D3(BJ) against r²SCAN+rVV10": {"on_each_member's_sign": {"agree": 2, "disagree": 0}, "on_each_pair's_order": {"agree": 0, "disagree": 0, "too_close_to_tell": 1}, "mean_difference": 65.5, "mean_absolute_difference_as_percent_of_the_mean_size": 1.7, "mean_absolute_difference_in_changes_between_members_as_percent_of_their_mean_size": 63.6}}}, {"quantity": "the harmonic wavenumber of the mean O–H stretch of weakly hydrogen-bonded OH on A and M, after the step, in cm⁻¹", "methods_and_checks": ["Plane-wave PAW DFT on slabs in VASP 6.6.1, with each method's force constants at its own minimum, for the atoms around the named group alone. In the quantity's name, M stands for an added group's central atom, A for one of the face's own atoms other than C, N, O or a chalcogen, and Hal for a halogen. A mean is over r²SCAN+rVV10's modes of that motion, by our code's assignment, whatever their phase or intensity, so neither it nor a highest mode need be where a member's band peaks. The other methods' modes are matched to those. Anharmonicity, which these values lack, lowers a stretch of H by about 4%, or more if it's hydrogen-bonded. Against 27 measured bands of groups on oxides and nitrides, mostly as powders or films, r²SCAN+rVV10's wavenumbers (with anharmonicity for stretches of H, and otherwise harmonic) are a median 1.5% off, or 27 cm⁻¹, with 11 too high. 25 are within 6%, and the worst is 9% off. Of 24 differences of 20 cm⁻¹ or more between like bands, 19 have the right sign, and their median error is 60%. 2 more measured bands couldn't be matched with a calculated one. 1 hadn't finished, and couldn't turn the verdict. That missed our marks, which were a median of 2.5%, nine in ten within 6%, four signs in five, and differences to 50%."], "members": [{"member": "HCOOH", "note": "Here it's the mean O–H stretch of weakly hydrogen-bonded OH on Hf and Si.", "r²SCAN+rVV10": 3612.0, "rev-vdW-DF2": 3462.0}, {"member": "H₂S", "note": "Here it's the mean O–H stretch of weakly hydrogen-bonded OH on Hf and Si.", "r²SCAN+rVV10": 3594.0, "rev-vdW-DF2": 3453.0, "PBEsol": 3358.0}, {"member": "H₂Se", "note": "Here it's the mean O–H stretch of weakly hydrogen-bonded OH on Hf and Si.", "r²SCAN+rVV10": 3562.0, "rev-vdW-DF2": 3421.0, "PBEsol": 3289.0, "HSE06-D3(BJ)": 3677.0}, {"member": "MeOH", "note": "Here it's the mean O–H stretch of weakly hydrogen-bonded OH on Hf and Si.", "r²SCAN+rVV10": 3638.0, "rev-vdW-DF2": 3507.0, "PBEsol": 3468.0}, {"member": "Me₂NNH₂", "note": "Here it's the mean O–H stretch of weakly hydrogen-bonded OH on Hf and Si.", "r²SCAN+rVV10": 3650.0, "rev-vdW-DF2": 3517.0, "PBEsol": 3494.0}, {"member": "N₂H₄", "note": "Here it's the mean O–H stretch of weakly hydrogen-bonded OH on Hf and Si.", "r²SCAN+rVV10": 3623.0, "rev-vdW-DF2": 3492.0, "PBEsol": 3431.0}, {"member": "glycol", "note": "Here it's the mean O–H stretch of weakly hydrogen-bonded OH on Hf and Si.", "r²SCAN+rVV10": 3665.0, "rev-vdW-DF2": 3535.0, "PBEsol": 3525.0}, {"member": "iPrOH", "note": "Here it's the mean O–H stretch of weakly hydrogen-bonded OH on Hf and Si.", "r²SCAN+rVV10": 3591.0, "rev-vdW-DF2": 3441.0, "PBEsol": 3306.0}, {"member": "tBuOH", "note": "Here it's the mean O–H stretch of weakly hydrogen-bonded OH on Hf and Si.", "r²SCAN+rVV10": 3621.0, "rev-vdW-DF2": 3485.0, "PBEsol": 3437.0}], "agreement": {"margin": 10.0, "all methods": {"on_each_member's_sign": {"agree": 9, "disagree": 0}, "on_each_pair's_order": {"agree": 31, "disagree": 0, "too_close_to_tell": 5}}, "rev-vdW-DF2 against r²SCAN+rVV10": {"on_each_member's_sign": {"agree": 9, "disagree": 0}, "on_each_pair's_order": {"agree": 31, "disagree": 0, "too_close_to_tell": 5}, "mean_difference": -138.0, "mean_absolute_difference_as_percent_of_the_mean_size": 3.8, "mean_absolute_difference_in_changes_between_members_as_percent_of_their_mean_size": 24.0}, "PBEsol against r²SCAN+rVV10": {"on_each_member's_sign": {"agree": 8, "disagree": 0}, "on_each_pair's_order": {"agree": 26, "disagree": 0, "too_close_to_tell": 2}, "mean_difference": -204.0, "mean_absolute_difference_as_percent_of_the_mean_size": 5.7, "mean_absolute_difference_in_changes_between_members_as_percent_of_their_mean_size": 157.0}}}, {"quantity": "the harmonic wavenumber of the highest heavy-atom stretch of Hal on M, after the step, in cm⁻¹", "methods_and_checks": ["Plane-wave PAW DFT on slabs in VASP 6.6.1, with each method's force constants at its own minimum, for the atoms around the named group alone. In the quantity's name, M stands for an added group's central atom, A for one of the face's own atoms other than C, N, O or a chalcogen, and Hal for a halogen. A mean is over r²SCAN+rVV10's modes of that motion, by our code's assignment, whatever their phase or intensity, so neither it nor a highest mode need be where a member's band peaks. The other methods' modes are matched to those. Anharmonicity, which these values lack, lowers a stretch of H by about 4%, or more if it's hydrogen-bonded. Against 27 measured bands of groups on oxides and nitrides, mostly as powders or films, r²SCAN+rVV10's wavenumbers (with anharmonicity for stretches of H, and otherwise harmonic) are a median 1.5% off, or 27 cm⁻¹, with 11 too high. 25 are within 6%, and the worst is 9% off. Of 24 differences of 20 cm⁻¹ or more between like bands, 19 have the right sign, and their median error is 60%. 2 more measured bands couldn't be matched with a calculated one. 1 hadn't finished, and couldn't turn the verdict. That missed our marks, which were a median of 2.5%, nine in ten within 6%, four signs in five, and differences to 50%."], "members": [{"member": "H₂", "note": "Here it's the highest heavy-atom stretch of Cl on Hf.", "r²SCAN+rVV10": 381.0, "rev-vdW-DF2": 373.0, "HSE06-D3(BJ)": 381.0}, {"member": "H₂O", "note": "Here it's the highest heavy-atom stretch of Cl on Hf.", "r²SCAN+rVV10": 374.0, "rev-vdW-DF2": 363.0, "PBEsol": 369.0}, {"member": "H₂O₂", "note": "Here it's the highest heavy-atom stretch of Cl on Hf.", "r²SCAN+rVV10": 363.0, "rev-vdW-DF2": 356.0, "PBEsol": 359.0, "HSE06-D3(BJ)": 364.0}, {"member": "H₂S", "note": "Here it's the highest heavy-atom stretch of Cl on Hf.", "r²SCAN+rVV10": 379.0, "rev-vdW-DF2": 370.0, "PBEsol": 377.0}, {"member": "H₂Se", "note": "Here it's the highest heavy-atom stretch of Cl on Hf.", "r²SCAN+rVV10": 376.0, "rev-vdW-DF2": 367.0, "PBEsol": 374.0, "HSE06-D3(BJ)": 376.0}, {"member": "MeNH₂", "note": "Here it's the highest heavy-atom stretch of Cl on Hf.", "r²SCAN+rVV10": 367.0, "rev-vdW-DF2": 361.0, "PBEsol": 366.0}, {"member": "MeOH", "note": "Here it's the highest heavy-atom stretch of Cl on Hf.", "r²SCAN+rVV10": 370.0, "rev-vdW-DF2": 360.0, "PBEsol": 368.0}, {"member": "NH₃", "note": "Here it's the highest heavy-atom stretch of Cl on Hf.", "r²SCAN+rVV10": 371.0, "rev-vdW-DF2": 361.0, "PBEsol": 370.0}, {"member": "N₂H₄", "note": "Here it's the highest heavy-atom stretch of Cl on Hf.", "r²SCAN+rVV10": 360.0, "rev-vdW-DF2": 344.0, "PBEsol": 353.0}, {"member": "iPrOH", "note": "Here it's the highest heavy-atom stretch of Cl on Hf.", "r²SCAN+rVV10": 346.0, "rev-vdW-DF2": 336.0, "PBEsol": 335.0}, {"member": "tBuOH", "note": "Here it's the highest heavy-atom stretch of Cl on Hf.", "r²SCAN+rVV10": 363.0, "rev-vdW-DF2": 353.0, "PBEsol": 358.0}], "agreement": {"margin": 10.0, "all methods": {"on_each_member's_sign": {"agree": 11, "disagree": 0}, "on_each_pair's_order": {"agree": 22, "disagree": 0, "too_close_to_tell": 33}}, "rev-vdW-DF2 against r²SCAN+rVV10": {"on_each_member's_sign": {"agree": 11, "disagree": 0}, "on_each_pair's_order": {"agree": 22, "disagree": 0, "too_close_to_tell": 33}, "mean_difference": -9.64, "mean_absolute_difference_as_percent_of_the_mean_size": 2.6, "mean_absolute_difference_in_changes_between_members_as_percent_of_their_mean_size": 23.7}, "PBEsol against r²SCAN+rVV10": {"on_each_member's_sign": {"agree": 10, "disagree": 0}, "on_each_pair's_order": {"agree": 19, "disagree": 0, "too_close_to_tell": 26}, "mean_difference": -4.0, "mean_absolute_difference_as_percent_of_the_mean_size": 1.1, "mean_absolute_difference_in_changes_between_members_as_percent_of_their_mean_size": 32.2}, "HSE06-D3(BJ) against r²SCAN+rVV10": {"on_each_member's_sign": {"agree": 3, "disagree": 0}, "on_each_pair's_order": {"agree": 2, "disagree": 0, "too_close_to_tell": 1}, "mean_difference": 0.333, "mean_absolute_difference_as_percent_of_the_mean_size": 0.1, "mean_absolute_difference_in_changes_between_members_as_percent_of_their_mean_size": 5.6}}}, {"quantity": "the harmonic wavenumber of the mean O–H stretch of OH on A and M, after the step, in cm⁻¹", "methods_and_checks": ["Plane-wave PAW DFT on slabs in VASP 6.6.1, with each method's force constants at its own minimum, for the atoms around the named group alone. In the quantity's name, M stands for an added group's central atom, A for one of the face's own atoms other than C, N, O or a chalcogen, and Hal for a halogen. A mean is over r²SCAN+rVV10's modes of that motion, by our code's assignment, whatever their phase or intensity, so neither it nor a highest mode need be where a member's band peaks. The other methods' modes are matched to those. Anharmonicity, which these values lack, lowers a stretch of H by about 4%, or more if it's hydrogen-bonded. Against 27 measured bands of groups on oxides and nitrides, mostly as powders or films, r²SCAN+rVV10's wavenumbers (with anharmonicity for stretches of H, and otherwise harmonic) are a median 1.5% off, or 27 cm⁻¹, with 11 too high. 25 are within 6%, and the worst is 9% off. Of 24 differences of 20 cm⁻¹ or more between like bands, 19 have the right sign, and their median error is 60%. 2 more measured bands couldn't be matched with a calculated one. 1 hadn't finished, and couldn't turn the verdict. That missed our marks, which were a median of 2.5%, nine in ten within 6%, four signs in five, and differences to 50%."], "members": [{"member": "H₂O", "note": "Here it's the mean O–H stretch of OH on Hf and Si.", "r²SCAN+rVV10": 3700.0, "rev-vdW-DF2": 3584.0, "PBEsol": 3578.0}, {"member": "MeNH₂", "note": "Here it's the mean O–H stretch of OH on Hf and Si.", "r²SCAN+rVV10": 3669.0, "rev-vdW-DF2": 3549.0, "PBEsol": 3513.0}, {"member": "NH₃", "note": "Here it's the mean O–H stretch of OH on Hf and Si.", "r²SCAN+rVV10": 3663.0, "rev-vdW-DF2": 3541.0, "PBEsol": 3515.0}], "agreement": {"margin": 10.0, "all methods": {"on_each_member's_sign": {"agree": 3, "disagree": 0}, "on_each_pair's_order": {"agree": 2, "disagree": 0, "too_close_to_tell": 1}}, "rev-vdW-DF2 against r²SCAN+rVV10": {"on_each_member's_sign": {"agree": 3, "disagree": 0}, "on_each_pair's_order": {"agree": 2, "disagree": 0, "too_close_to_tell": 1}, "mean_difference": -119.0, "mean_absolute_difference_as_percent_of_the_mean_size": 3.2, "mean_absolute_difference_in_changes_between_members_as_percent_of_their_mean_size": 16.2}, "PBEsol against r²SCAN+rVV10": {"on_each_member's_sign": {"agree": 3, "disagree": 0}, "on_each_pair's_order": {"agree": 2, "disagree": 0, "too_close_to_tell": 1}, "mean_difference": -142.0, "mean_absolute_difference_as_percent_of_the_mean_size": 3.9, "mean_absolute_difference_in_changes_between_members_as_percent_of_their_mean_size": 91.9}}}, {"quantity": "the harmonic wavenumber of the mean O–H stretch of hydrogen-bonded OH on A, after the step, in cm⁻¹", "methods_and_checks": ["Plane-wave PAW DFT on slabs in VASP 6.6.1, with each method's force constants at its own minimum, for the atoms around the named group alone. In the quantity's name, M stands for an added group's central atom, A for one of the face's own atoms other than C, N, O or a chalcogen, and Hal for a halogen. A mean is over r²SCAN+rVV10's modes of that motion, by our code's assignment, whatever their phase or intensity, so neither it nor a highest mode need be where a member's band peaks. The other methods' modes are matched to those. Anharmonicity, which these values lack, lowers a stretch of H by about 4%, or more if it's hydrogen-bonded. Against 27 measured bands of groups on oxides and nitrides, mostly as powders or films, r²SCAN+rVV10's wavenumbers (with anharmonicity for stretches of H, and otherwise harmonic) are a median 1.5% off, or 27 cm⁻¹, with 11 too high. 25 are within 6%, and the worst is 9% off. Of 24 differences of 20 cm⁻¹ or more between like bands, 19 have the right sign, and their median error is 60%. 2 more measured bands couldn't be matched with a calculated one. 1 hadn't finished, and couldn't turn the verdict. That missed our marks, which were a median of 2.5%, nine in ten within 6%, four signs in five, and differences to 50%."], "members": [{"member": "H₂O", "note": "Here it's the mean O–H stretch of hydrogen-bonded OH on Si.", "r²SCAN+rVV10": 3408.0, "rev-vdW-DF2": 3277.0, "PBEsol": 3144.0}, {"member": "H₂O₂", "note": "Here it's the mean O–H stretch of hydrogen-bonded OH on Si.", "r²SCAN+rVV10": 3552.0, "rev-vdW-DF2": 3400.0, "PBEsol": 3228.0, "HSE06-D3(BJ)": 3649.0}, {"member": "Me₂NNH₂", "note": "Here it's the mean O–H stretch of hydrogen-bonded OH on Si.", "r²SCAN+rVV10": 3655.0, "rev-vdW-DF2": 3513.0, "PBEsol": 3467.0}], "agreement": {"margin": 10.0, "all methods": {"on_each_member's_sign": {"agree": 3, "disagree": 0}, "on_each_pair's_order": {"agree": 3, "disagree": 0}}, "rev-vdW-DF2 against r²SCAN+rVV10": {"on_each_member's_sign": {"agree": 3, "disagree": 0}, "on_each_pair's_order": {"agree": 3, "disagree": 0}, "mean_difference": -142.0, "mean_absolute_difference_as_percent_of_the_mean_size": 4.0, "mean_absolute_difference_in_changes_between_members_as_percent_of_their_mean_size": 8.5}, "PBEsol against r²SCAN+rVV10": {"on_each_member's_sign": {"agree": 3, "disagree": 0}, "on_each_pair's_order": {"agree": 3, "disagree": 0}, "mean_difference": -259.0, "mean_absolute_difference_as_percent_of_the_mean_size": 7.3, "mean_absolute_difference_in_changes_between_members_as_percent_of_their_mean_size": 55.1}}}, {"quantity": "the harmonic wavenumber of the mean C–H stretch of CH₃ on N, after the step, in cm⁻¹", "methods_and_checks": ["Plane-wave PAW DFT on slabs in VASP 6.6.1, with each method's force constants at its own minimum, for the atoms around the named group alone. In the quantity's name, M stands for an added group's central atom, A for one of the face's own atoms other than C, N, O or a chalcogen, and Hal for a halogen. A mean is over r²SCAN+rVV10's modes of that motion, by our code's assignment, whatever their phase or intensity, so neither it nor a highest mode need be where a member's band peaks. The other methods' modes are matched to those. Anharmonicity, which these values lack, lowers a stretch of H by about 4%, or more if it's hydrogen-bonded. Against 27 measured bands of groups on oxides and nitrides, mostly as powders or films, r²SCAN+rVV10's wavenumbers (with anharmonicity for stretches of H, and otherwise harmonic) are a median 1.5% off, or 27 cm⁻¹, with 11 too high. 25 are within 6%, and the worst is 9% off. Of 24 differences of 20 cm⁻¹ or more between like bands, 19 have the right sign, and their median error is 60%. 2 more measured bands couldn't be matched with a calculated one. 1 hadn't finished, and couldn't turn the verdict. That missed our marks, which were a median of 2.5%, nine in ten within 6%, four signs in five, and differences to 50%."], "members": [{"member": "MeNH₂", "r²SCAN+rVV10": 3061.0, "rev-vdW-DF2": 2981.0, "PBEsol": 2994.0}, {"member": "Me₂NNH₂", "r²SCAN+rVV10": 3080.0, "rev-vdW-DF2": 2996.0, "PBEsol": 3004.0}], "agreement": {"margin": 10.0, "all methods": {"on_each_member's_sign": {"agree": 2, "disagree": 0}, "on_each_pair's_order": {"agree": 0, "disagree": 0, "too_close_to_tell": 1}}, "rev-vdW-DF2 against r²SCAN+rVV10": {"on_each_member's_sign": {"agree": 2, "disagree": 0}, "on_each_pair's_order": {"agree": 1, "disagree": 0}, "mean_difference": -82.0, "mean_absolute_difference_as_percent_of_the_mean_size": 2.7, "mean_absolute_difference_in_changes_between_members_as_percent_of_their_mean_size": 21.1}, "PBEsol against r²SCAN+rVV10": {"on_each_member's_sign": {"agree": 2, "disagree": 0}, "on_each_pair's_order": {"agree": 0, "disagree": 0, "too_close_to_tell": 1}, "mean_difference": -71.5, "mean_absolute_difference_as_percent_of_the_mean_size": 2.3, "mean_absolute_difference_in_changes_between_members_as_percent_of_their_mean_size": 47.4}}}, {"quantity": "the harmonic wavenumber of the mean umbrella of CH₃ on N, after the step, in cm⁻¹", "methods_and_checks": ["Plane-wave PAW DFT on slabs in VASP 6.6.1, with each method's force constants at its own minimum, for the atoms around the named group alone. In the quantity's name, M stands for an added group's central atom, A for one of the face's own atoms other than C, N, O or a chalcogen, and Hal for a halogen. A mean is over r²SCAN+rVV10's modes of that motion, by our code's assignment, whatever their phase or intensity, so neither it nor a highest mode need be where a member's band peaks. The other methods' modes are matched to those. Anharmonicity, which these values lack, lowers a stretch of H by about 4%, or more if it's hydrogen-bonded. Against 27 measured bands of groups on oxides and nitrides, mostly as powders or films, r²SCAN+rVV10's wavenumbers (with anharmonicity for stretches of H, and otherwise harmonic) are a median 1.5% off, or 27 cm⁻¹, with 11 too high. 25 are within 6%, and the worst is 9% off. Of 24 differences of 20 cm⁻¹ or more between like bands, 19 have the right sign, and their median error is 60%. 2 more measured bands couldn't be matched with a calculated one. 1 hadn't finished, and couldn't turn the verdict. That missed our marks, which were a median of 2.5%, nine in ten within 6%, four signs in five, and differences to 50%."], "members": [{"member": "MeNH₂", "r²SCAN+rVV10": 1448.0, "rev-vdW-DF2": 1406.0, "PBEsol": 1385.0}, {"member": "Me₂NNH₂", "r²SCAN+rVV10": 1432.0, "rev-vdW-DF2": 1394.0, "PBEsol": 1369.0}], "agreement": {"margin": 10.0, "all methods": {"on_each_member's_sign": {"agree": 2, "disagree": 0}, "on_each_pair's_order": {"agree": 1, "disagree": 0}}, "rev-vdW-DF2 against r²SCAN+rVV10": {"on_each_member's_sign": {"agree": 2, "disagree": 0}, "on_each_pair's_order": {"agree": 1, "disagree": 0}, "mean_difference": -40.0, "mean_absolute_difference_as_percent_of_the_mean_size": 2.8, "mean_absolute_difference_in_changes_between_members_as_percent_of_their_mean_size": 25.0}, "PBEsol against r²SCAN+rVV10": {"on_each_member's_sign": {"agree": 2, "disagree": 0}, "on_each_pair's_order": {"agree": 1, "disagree": 0}, "mean_difference": -63.0, "mean_absolute_difference_as_percent_of_the_mean_size": 4.4, "mean_absolute_difference_in_changes_between_members_as_percent_of_their_mean_size": 0.0}}}, {"quantity": "the harmonic wavenumber of the mean N–H stretch of NH on M and N, after the step, in cm⁻¹", "methods_and_checks": ["Plane-wave PAW DFT on slabs in VASP 6.6.1, with each method's force constants at its own minimum, for the atoms around the named group alone. In the quantity's name, M stands for an added group's central atom, A for one of the face's own atoms other than C, N, O or a chalcogen, and Hal for a halogen. A mean is over r²SCAN+rVV10's modes of that motion, by our code's assignment, whatever their phase or intensity, so neither it nor a highest mode need be where a member's band peaks. The other methods' modes are matched to those. Anharmonicity, which these values lack, lowers a stretch of H by about 4%, or more if it's hydrogen-bonded. Against 27 measured bands of groups on oxides and nitrides, mostly as powders or films, r²SCAN+rVV10's wavenumbers (with anharmonicity for stretches of H, and otherwise harmonic) are a median 1.5% off, or 27 cm⁻¹, with 11 too high. 25 are within 6%, and the worst is 9% off. Of 24 differences of 20 cm⁻¹ or more between like bands, 19 have the right sign, and their median error is 60%. 2 more measured bands couldn't be matched with a calculated one. 1 hadn't finished, and couldn't turn the verdict. That missed our marks, which were a median of 2.5%, nine in ten within 6%, four signs in five, and differences to 50%."], "members": [{"member": "Me₂NNH₂", "note": "Here it's the mean N–H stretch of NH on Hf and N.", "r²SCAN+rVV10": 3491.0, "rev-vdW-DF2": 3377.0, "PBEsol": 3405.0}, {"member": "N₂H₄", "note": "Here it's the mean N–H stretch of NH on Hf and N.", "r²SCAN+rVV10": 3485.0, "rev-vdW-DF2": 3379.0, "PBEsol": 3400.0}], "agreement": {"margin": 10.0, "all methods": {"on_each_member's_sign": {"agree": 2, "disagree": 0}, "on_each_pair's_order": {"agree": 0, "disagree": 0, "too_close_to_tell": 1}}, "rev-vdW-DF2 against r²SCAN+rVV10": {"on_each_member's_sign": {"agree": 2, "disagree": 0}, "on_each_pair's_order": {"agree": 0, "disagree": 0, "too_close_to_tell": 1}, "mean_difference": -110.0, "mean_absolute_difference_as_percent_of_the_mean_size": 3.2, "mean_absolute_difference_in_changes_between_members_as_percent_of_their_mean_size": null}, "PBEsol against r²SCAN+rVV10": {"on_each_member's_sign": {"agree": 2, "disagree": 0}, "on_each_pair's_order": {"agree": 0, "disagree": 0, "too_close_to_tell": 1}, "mean_difference": -85.5, "mean_absolute_difference_as_percent_of_the_mean_size": 2.5, "mean_absolute_difference_in_changes_between_members_as_percent_of_their_mean_size": null}}}, {"quantity": "the harmonic wavenumber of the mean C–H stretch of CH₃ on C, after the step, in cm⁻¹", "methods_and_checks": ["Plane-wave PAW DFT on slabs in VASP 6.6.1, with each method's force constants at its own minimum, for the atoms around the named group alone. In the quantity's name, M stands for an added group's central atom, A for one of the face's own atoms other than C, N, O or a chalcogen, and Hal for a halogen. A mean is over r²SCAN+rVV10's modes of that motion, by our code's assignment, whatever their phase or intensity, so neither it nor a highest mode need be where a member's band peaks. The other methods' modes are matched to those. Anharmonicity, which these values lack, lowers a stretch of H by about 4%, or more if it's hydrogen-bonded. Against 27 measured bands of groups on oxides and nitrides, mostly as powders or films, r²SCAN+rVV10's wavenumbers (with anharmonicity for stretches of H, and otherwise harmonic) are a median 1.5% off, or 27 cm⁻¹, with 11 too high. 25 are within 6%, and the worst is 9% off. Of 24 differences of 20 cm⁻¹ or more between like bands, 19 have the right sign, and their median error is 60%. 2 more measured bands couldn't be matched with a calculated one. 1 hadn't finished, and couldn't turn the verdict. That missed our marks, which were a median of 2.5%, nine in ten within 6%, four signs in five, and differences to 50%."], "members": [{"member": "iPrOH", "r²SCAN+rVV10": 3076.0, "rev-vdW-DF2": 2993.0, "PBEsol": 3012.0}, {"member": "tBuOH", "r²SCAN+rVV10": 3070.0, "rev-vdW-DF2": 2990.0, "PBEsol": 3000.0}], "agreement": {"margin": 10.0, "all methods": {"on_each_member's_sign": {"agree": 2, "disagree": 0}, "on_each_pair's_order": {"agree": 0, "disagree": 0, "too_close_to_tell": 1}}, "rev-vdW-DF2 against r²SCAN+rVV10": {"on_each_member's_sign": {"agree": 2, "disagree": 0}, "on_each_pair's_order": {"agree": 0, "disagree": 0, "too_close_to_tell": 1}, "mean_difference": -81.5, "mean_absolute_difference_as_percent_of_the_mean_size": 2.7, "mean_absolute_difference_in_changes_between_members_as_percent_of_their_mean_size": null}, "PBEsol against r²SCAN+rVV10": {"on_each_member's_sign": {"agree": 2, "disagree": 0}, "on_each_pair's_order": {"agree": 0, "disagree": 0, "too_close_to_tell": 1}, "mean_difference": -67.0, "mean_absolute_difference_as_percent_of_the_mean_size": 2.2, "mean_absolute_difference_in_changes_between_members_as_percent_of_their_mean_size": null}}}, {"quantity": "the harmonic wavenumber of the mean umbrella of CH₃ on C, after the step, in cm⁻¹", "methods_and_checks": ["Plane-wave PAW DFT on slabs in VASP 6.6.1, with each method's force constants at its own minimum, for the atoms around the named group alone. In the quantity's name, M stands for an added group's central atom, A for one of the face's own atoms other than C, N, O or a chalcogen, and Hal for a halogen. A mean is over r²SCAN+rVV10's modes of that motion, by our code's assignment, whatever their phase or intensity, so neither it nor a highest mode need be where a member's band peaks. The other methods' modes are matched to those. Anharmonicity, which these values lack, lowers a stretch of H by about 4%, or more if it's hydrogen-bonded. Against 27 measured bands of groups on oxides and nitrides, mostly as powders or films, r²SCAN+rVV10's wavenumbers (with anharmonicity for stretches of H, and otherwise harmonic) are a median 1.5% off, or 27 cm⁻¹, with 11 too high. 25 are within 6%, and the worst is 9% off. Of 24 differences of 20 cm⁻¹ or more between like bands, 19 have the right sign, and their median error is 60%. 2 more measured bands couldn't be matched with a calculated one. 1 hadn't finished, and couldn't turn the verdict. That missed our marks, which were a median of 2.5%, nine in ten within 6%, four signs in five, and differences to 50%."], "members": [{"member": "iPrOH", "r²SCAN+rVV10": 1389.0, "rev-vdW-DF2": 1354.0, "PBEsol": 1333.0}, {"member": "tBuOH", "r²SCAN+rVV10": 1392.0, "rev-vdW-DF2": 1357.0, "PBEsol": 1333.0}], "agreement": {"margin": 10.0, "all methods": {"on_each_member's_sign": {"agree": 2, "disagree": 0}, "on_each_pair's_order": {"agree": 0, "disagree": 0, "too_close_to_tell": 1}}, "rev-vdW-DF2 against r²SCAN+rVV10": {"on_each_member's_sign": {"agree": 2, "disagree": 0}, "on_each_pair's_order": {"agree": 0, "disagree": 0, "too_close_to_tell": 1}, "mean_difference": -35.0, "mean_absolute_difference_as_percent_of_the_mean_size": 2.5, "mean_absolute_difference_in_changes_between_members_as_percent_of_their_mean_size": null}, "PBEsol against r²SCAN+rVV10": {"on_each_member's_sign": {"agree": 2, "disagree": 0}, "on_each_pair's_order": {"agree": 0, "disagree": 0, "too_close_to_tell": 1}, "mean_difference": -57.5, "mean_absolute_difference_as_percent_of_the_mean_size": 4.1, "mean_absolute_difference_in_changes_between_members_as_percent_of_their_mean_size": null}}}]}